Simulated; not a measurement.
{"title": "The residual resistivity of Co2Si (space group Pnma) with vacancies on sites of Si, 3.1 for each 100 of all its sites, which is 9% of its Si sites", "composition, at.%": {"Co": 68.8, "Si": 31.2}, "the perfect crystal": "Co2Si (space group Pnma), Pnma (62)", "series": ["The residual resistivity of Co2Si (space group Pnma) with vacancies on sites of Si", "The residual resistivity of Co2Si (space group Pnma) with defects, about 3 for each 100 of all the crystal's sites", "The residual resistivity of silicides with vacancies on sites of Si, about 3 for each 100 of all the crystal's sites"], "method": "The Kubo–Greenwood formula, summed by our own script on the levels and velocities of plane-wave PAW DFT in VASP 6.6.1, in PBEsol, r²SCAN and LDA, all on structures that PBEsol relaxed at 400 eV on 2×2×2 k-points. Each method has one self-consistent run on each cell, on 8 other inequivalent k-points, at 400 eV, with a Gaussian smearing of 0.1 eV and the PBE PAW datasets Si and Co. The moments are collinear and began parallel, but were free to turn over, and no other magnetic order was tried. Each spin's resistivity is fitted alone, and the two are combined in parallel, as if no spin flipped. PBEsol comes first, since r²SCAN tends to overestimate metals' moments. Since weak moments are easily lost, each run's charge first settled without spin, and moments of 0.8 μB on each Co then had 20 steps of plain mixing, before Pulay's. The atoms' relaxation lacked that care, and may have had smaller moments or none. A periodic cell conducts perfectly by itself, so each one's conductivity, as a mean over directions, was summed with an added scattering rate η of 0.1 to 0.5 eV (a Lorentzian's half width), and fitted to 1/(ρ + aη) + cη. The result is the cells' mean ρ, and the extrapolation is our own. The atoms are at rest, so it leaves out phonons, as well as grain boundaries, surfaces, spin–orbit coupling and localisation beyond the cell.", "structures found by": "Three supercells of different shapes each had 128 Co and 64 Si sites. In each, 6 random Si atoms were taken out. Each cell was shaken and relaxed on the learned potential PET-MAD, and PBEsol then relaxed its atoms and its cell. The disorder is frozen in, and wasn't annealed. We didn't calculate whether the crystal would hold so much, or would hold it in this form, so a real film may instead have other defects, clusters or a second phase.", "our tests": "We compared about 680 of our results with about 3 defects for each 100 sites, in PBEsol, with the dilute limit by another method and program, which they needn't match exactly. In hosts with ample carriers, about 530 defects with no spin gave a median of 0.99 times that limit, with four fifths between 0.78 and 1.22 times, and all between 0.3 and 2.5. Another 70 weak scatterers, whose limit is under 5 µΩ·cm, gave 0.8 to 2.3 times, and 34 that were run with spin 0.2 to 1.9. In semimetals and other hosts with few carriers, 46 gave 0.1 to 3.3 times. That leaves out the cases that we call unresolved and ten whose guests lay in another place, and no larger amount was compared. The functionals share these errors, so their spread is no bound on them.", "lab check": "This method narrowly passed its lab check on crystals. r²SCAN (or PBEsol, for three with moments) was off by a factor of 1.32 on average, where our limit for passing is 1.35, against the measured residual resistivities of 21 crystals with 2 to 26% of vacancies or solutes. It gave 0.6 to 1.3 times the measured value, but 3.5 times for one nitride whose perfect crystal is unstable. It put in the right order all ten pairs that differ only in amount, and whose measured values differ by over 20%. None had interstitials or exchanged atoms, and none was of NiAl, TiN, Ru, Mo, Rh or Ir.", "doubts": ["Its moments began parallel, and its electrons' spins never flip. Unaligned moments or spin–orbit coupling could raise the value. r²SCAN tends to overestimate metals' moments.", "Some of these results are doubtful; see the notes after them."], "the methods' range, as % of their mean": 25, "the first cell": {"vectors, Å": [[-9.587, -3.656, -6.916], [-9.565, 3.659, 6.884], [-0.013, 10.976, -6.902]], "atoms, Å": [["Si", -11.06, 11.88, -2.8], ["Si", -3.84, 8.22, -7.66], ["Si", -10.55, 2.72, 0.7], ["Si", -11.04, 4.56, 4.13], ["Si", -3.34, 2.72, -4.19], ["Si", -3.83, 0.91, -0.75], ["Si", -10.53, 6.4, 0.71], ["Si", -12.93, 10.05, -4.14], ["Si", -13.39, 8.24, -0.78], ["Si", -10.53, 10.09, -6.2], ["Si", -6.23, 0.91, -2.73], ["Si", -8.15, 2.73, -4.2], ["Si", -5.78, 2.74, -6.2], ["Si", -6.24, 11.89, -2.73], ["Si", -8.15, 2.74, 2.71], ["Si", -8.64, 11.88, -0.72], ["Si", -5.76, 2.73, 0.7], ["Si", -6.23, 4.57, -2.75], ["Si", -8.18, 6.41, -4.19], ["Si", -8.62, 4.54, -0.71], ["Si", -5.74, 6.4, -6.21], ["Si", -15.82, 0.92, -2.77], ["Si", -8.13, 6.43, 2.73], ["Si", -18.21, 0.96, -0.74], ["Si", -5.75, 6.4, 0.71], ["Si", -6.26, 8.23, -2.74], ["Si", -8.17, 10.05, -4.18], ["Si", -8.66, 8.24, -0.73], ["Si", -5.78, 10.07, -6.19], ["Si", -15.82, 4.61, -2.78], ["Si", -15.35, 6.4, -6.18], ["Si", -15.79, 8.21, -2.8], ["Si", -8.15, 6.39, -11.08], ["Si", -8.64, 4.55, -7.62], ["Si", -15.34, 10.06, -6.21], ["Si", -11.02, 8.24, -9.61], ["Si", -12.93, -0.91, -4.19], ["Si", -13.42, 8.23, -7.64], ["Si", -10.49, -0.87, -6.22], ["Si", -1.38, 4.59, -2.73], ["Si", -3.35, 6.4, -4.19], ["Si", -3.82, 4.57, -0.74], ["Si", -10.5, 10.05, 0.72], ["Si", -10.98, 0.92, -2.72], ["Si", -12.93, 2.77, -4.17], ["Si", -13.41, 0.93, -0.74], ["Si", -10.52, 2.74, -6.18], ["Si", -11.01, 4.57, -9.64], ["Si", -3.35, 10.06, -4.18], ["Si", -13.42, 4.58, -7.64], ["Si", -0.96, 10.07, -6.18], ["Si", -11.03, 4.61, -2.77], ["Si", -13.42, 4.57, -0.75], ["Si", -10.57, 6.4, -6.16], ["Si", -6.23, 8.25, -9.67], ["Si", -8.13, -0.9, -4.19], ["Si", -8.63, 8.25, -7.63], ["Si", -15.3, 2.76, 0.69], ["Co", -12.84, 2.75, 0.55], ["Co", -11.14, 11.88, -0.47], ["Co", -10.42, 2.74, 2.98], ["Co", -13.5, 11.99, -3.09], ["Co", -14.18, 0.9, 1.5], ["Co", -9.76, 13.73, -1.54], ["Co", -11.83, 11.9, -5.0], ["Co", -12.15, 2.74, 4.94], ["Co", -12.79, 6.4, 0.39], ["Co", -1.55, 0.94, -0.46], ["Co", -10.41, 6.39, 2.99], ["Co", -3.94, 0.81, -3.07], ["Co", -14.18, 4.6, 1.48], ["Co", -9.72, -0.83, -8.45], ["Co", -11.82, 4.53, 1.9], ["Co", -2.56, 2.75, -1.95], ["Co", -12.8, 10.07, -6.45], ["Co", -11.1, 8.23, -0.56], ["Co", -10.48, 9.91, -3.86], ["Co", -13.46, 8.08, -3.11], ["Co", -14.2, 8.26, -5.39], ["Co", -9.77, 10.07, -1.55], ["Co", -11.82, 8.15, -4.93], ["Co", -12.11, 10.0, -1.97], ["Co", -8.06, 2.63, -6.55], ["Co", -6.46, 0.91, -0.47], ["Co", -5.62, 2.74, -3.92], ["Co", -8.7, 0.91, -2.9], ["Co", -9.38, 0.93, -5.33], ["Co", -4.96, 2.73, -1.54], ["Co", -7.0, 0.92, -4.98], ["Co", -7.37, 2.75, -1.93], ["Co", -8.07, 2.6, 0.39], ["Co", -15.96, 8.23, -7.36], ["Co", -5.62, 2.74, 2.98], ["Co", -8.77, 11.89, -3.02], ["Co", -9.4, 0.9, 1.53], ["Co", -14.56, 10.06, -8.44], ["Co", -7.02, 11.88, -4.98], ["Co", -7.36, 2.75, 4.95], ["Co", -8.03, 6.4, -6.47], ["Co", -6.35, 4.56, -0.47], ["Co", -5.64, 6.41, -3.93], ["Co", -8.75, 4.57, -3.01], ["Co", -9.42, 4.59, -5.38], ["Co", -4.97, 6.4, -1.53], ["Co", -7.02, 4.55, -5.0], ["Co", -7.37, 6.4, -1.95], ["Co", -8.01, 6.39, 0.44], ["Co", -15.93, 0.93, -0.48], ["Co", -15.21, 2.75, -3.93], ["Co", -8.75, 4.58, 3.89], ["Co", -9.41, 4.56, 1.49], ["Co", -14.54, 2.77, -1.56], ["Co", -7.02, 4.56, 1.9], ["Co", -16.94, 2.75, -1.96], ["Co", -8.07, 10.18, -6.52], ["Co", -6.39, 8.23, -0.45], ["Co", -5.63, 10.06, -3.9], ["Co", -8.86, 8.23, -3.01], ["Co", -9.42, 8.24, -5.4], ["Co", -14.57, 6.4, -8.42], ["Co", -7.04, 8.25, -4.98], ["Co", -7.39, 10.06, -1.91], ["Co", -8.06, 10.06, 0.55], ["Co", -16.04, 4.57, -0.5], ["Co", -14.99, 6.4, -3.94], ["Co", -18.24, 4.66, -2.96], ["Co", -9.37, 8.21, 1.56], ["Co", -14.55, 6.4, -1.55], ["Co", -16.61, 4.64, -4.97], ["Co", -16.96, 6.42, -1.99], ["Co", -17.61, 10.08, -6.49], ["Co", -6.36, 4.58, -7.39], ["Co", -15.21, 10.07, -3.94], ["Co", -8.72, 4.47, -9.96], ["Co", -18.98, 8.25, -5.39], ["Co", -4.95, 6.39, -8.48], ["Co", -16.62, 8.17, -4.98], ["Co", -7.36, 6.4, -8.87], ["Co", -3.21, 2.74, 0.44], ["Co", -11.16, 8.23, -7.33], ["Co", -10.41, -0.92, -3.91], ["Co", -13.55, 8.23, -9.92], ["Co", -4.62, 0.91, 1.48], ["Co", -9.75, 10.09, -8.43], ["Co", -11.81, 8.24, -11.89], ["Co", -12.15, -0.91, -1.94], ["Co", -3.21, 6.4, -6.47], ["Co", -11.15, 0.94, -7.36], ["Co", -0.7, 6.41, -3.9], ["Co", -3.95, 4.57, -3.03], ["Co", -4.61, 4.57, -5.42], ["Co", -9.75, 2.73, -8.44], ["Co", -11.77, 8.23, 1.88], ["Co", -2.56, 6.4, -1.96], ["Co", -12.8, 2.74, -6.46], ["Co", -11.15, 0.91, -0.46], ["Co", -10.42, 2.77, -3.89], ["Co", -13.54, 0.92, -3.02], ["Co", -4.61, 4.57, 1.5], ["Co", -9.74, 2.71, -1.52], ["Co", -11.79, 0.93, -4.97], ["Co", -12.16, 2.76, -1.92], ["Co", -3.24, 10.06, -6.48], ["Co", -11.15, 4.57, -7.35], ["Co", -10.43, 6.41, -10.8], ["Co", -3.97, 8.23, -3.01], ["Co", -4.62, 8.23, -5.41], ["Co", -9.76, 6.39, -8.43], ["Co", -2.22, 8.23, -4.97], ["Co", -12.18, 6.4, -8.8], ["Co", -12.87, 6.4, -6.34], ["Co", -11.15, 4.56, -0.47], ["Co", -10.5, 6.59, -3.82], ["Co", -13.49, 4.69, -3.06], ["Co", -14.2, 4.55, -5.39], ["Co", -9.76, 6.37, -1.54], ["Co", -11.83, 4.64, -4.96], ["Co", -12.14, 6.5, -2.02], ["Co", -8.05, -0.79, -6.51], ["Co", -6.36, 8.23, -7.37], ["Co", -5.49, -0.9, -3.93], ["Co", -8.75, 8.23, -9.92], ["Co", -9.41, -2.72, -5.4], ["Co", -4.98, 10.06, -8.44], ["Co", -7.04, 8.26, -11.9], ["Co", -7.36, -0.93, -1.94]]}, "notes_on_the_results": {"doubts": ["In PBEsol, r²SCAN and LDA the value may be too high, since it would fall by over 15% if each spin's were taken less the perfect crystal's, which should be zero.", "The perfect crystal should give zero, but gives 43 µΩ·cm in PBEsol, 22 µΩ·cm in r²SCAN and 52 µΩ·cm in LDA, as the fit can take low transitions between a crystal's own bands for scattering. So the method may not resolve this value, which could be much too high.", "The perfect crystal has few or slow carriers, which so few k-points sample poorly, so with few or weak defects the value may be off severalfold.", "Any ferromagnetism of this crystal is weak, depends on the functional, and may not be the real crystal's."]}, "run_times": ["relaxations with the learned potential PET-MAD, and not DFT, 4 runs (186 to 192 atoms): 26 to 40 s each on 4 vCPUs (AMD EPYC, Intel Xeon).", "PBEsol test for moments, in VASP, 4 runs (186 to 192 atoms): 1,542 to 3,133 s each on 32 vCPUs (AMD EPYC, Intel Xeon).", "PBEsol relaxation, in VASP, 4 runs (186 to 192 atoms): 2,010 to 10,596 s each on 32 vCPUs (AMD EPYC).", "r²SCAN single point with optical matrix elements, in VASP, 6 runs (186 to 192 atoms): 5,843 to 32,740 s each on 32 vCPUs (AMD EPYC, Intel Xeon).", "PBEsol single point with optical matrix elements, in VASP, 6 runs (186 to 192 atoms): 4,206 to 7,951 s each on 32 vCPUs (AMD EPYC, Intel Xeon).", "LDA single point with optical matrix elements, in VASP, 6 runs (186 to 192 atoms): 4,154 to 11,021 s each on 32 vCPUs (AMD EPYC, Intel Xeon)."]}